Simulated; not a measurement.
{"material": "amorphous As₁₁Se₆₁Te₂₈", "nominal_atomic_percent": {"As": 11.0, "Se": 61.0, "Te": 28.0}, "how_its_cells_were_made": "A learned potential (a NEP) cooled 6 melts of about 100 atoms (starting temperature 1200 K) at 0.7 K/ps, under 0.3 GPa, and another, PET-MAD, annealed them. VASP, in r²SCAN+rVV10 without spin, then relaxed each glass's atoms and volume at 0 K. The melts were cooled under a load, which was chosen to bring six trial glasses near their measured densities. So fast a quench leaves more disorder than a real glass has, and the composition may really crystallise or unmix.", "cells": 6, "density": {"method": "The volume that VASP's r²SCAN+rVV10 gave after the learned potential's quench.", "known_error": "It was about 4% under the measured density in 32 chalcogenide glasses and films.", "g_per_cm3": 4.86}, "thermal_conductivity": {"method": "Calculated by the harmonic theory of Allen and Feldman, in r²SCAN+rVV10 without spin, by our plane-wave PAW DFT code. That relaxed each cell's atoms again at its volume, to 0.003 eV/Å, and found its force constants by perturbation theory, at 300 eV and Γ. They were interpolated to 4×4×4 wavevectors, with the long-ranged forces of the Born charges. Those forces are left out in cells 1 and 3, where the filled and empty levels at that k-point, which may be a defect's, lie within 0.5 eV, and the levels there are smeared by 0.05 eV. A mode's diffusivity sums its couplings to the others by the heat flux, and we gave that sum's delta function a Gaussian's standard deviation of 0.31 to 0.33 meV, which is four spacings of the lower half of the modes. The modes have Bose–Einstein statistics, and the structure is frozen at every temperature. Anharmonicity, the long free paths of sound waves, any electrons' heat and a film's interfaces are left out.", "known_error": "It usually reads low, and it failed its check on changes. For about 35 chalcogenide glasses and films at room temperature, it gave a median of about 0.75 of the measured value, and 0.6 to 1.15 for eight in ten. Most bulk selenides read about 0.7, as did Ge₂Sb₂Te₅, the best-measured film, while one laboratory's films and two Te-rich glasses mostly read high. It followed the changes among bulk Ge–Ga–Se glasses, but among like tellurides it did worse than assuming none. Other temperatures are unchecked, and many such glasses soften or crystallise below 600 K.", "numerical_tests": "In tests on about ten chalcogenide cells, another k-point moved the value at 300 K by up to 4%, and the recommended 500 eV by about 1% at most. Leaving out the Born charges' forces lowered it by 2 to 6%. VASP's force constants, with our own sum, gave 7% more in one cell. Twice the atoms moved GeSe₂'s by −1 ± 3%.", "cautions": ["Some of these results are doubtful; see the notes after them."], "at_300_k_w_per_m_k": 0.138, "its_standard_error_over_the_cells": 0.002, "by_cell_at_300_k_w_per_m_k": {"1": 0.139, "2": 0.142, "3": 0.134, "4": 0.135, "5": 0.136, "6": 0.143}, "thermal_diffusivity_at_300_k_mm2_per_s": 0.109, "by_temperature_w_per_m_k": {"100 K": 0.129, "150 K": 0.135, "200 K": 0.137, "250 K": 0.138, "300 K": 0.138, "400 K": 0.139, "500 K": 0.139, "600 K": 0.139}, "notes_on_the_results": {"cautions": ["In cells 1, 2 and 6, some interpolated modes away from Γ are imaginary, and are left out."]}}, "minimum_thermal_conductivity": {"method": "Cahill and Pohl's formula, for comparison, with the speeds of sound from Voigt's averages of VASP's r²SCAN+rVV10 elastic constants. For those a learned potential proposed how the ions follow a strain.", "known_error": "It reads high. For about 35 chalcogenides, the value at 300 K was a median 1.3 times the measured one, and 1.1 to 2.1 for eight in ten. Such cells' Young's moduli average about 14% under the measured ones, so the speeds are probably a little low.", "longitudinal_and_transverse_speeds_km_per_s": [2.14, 1.15], "at_300_k_w_per_m_k": 0.25, "at_high_temperature_w_per_m_k": 0.25}, "thermodynamics": {"method": "Our harmonic sums over the same r²SCAN+rVV10 modes of our DFT code, at constant volume.", "known_error": "They weren't checked against measurements. They leave out anharmonicity, expansion, the glass transition and the configurational entropy.", "heat_capacity_j_per_g_k": {"100 K": 0.207, "150 K": 0.236, "200 K": 0.25, "250 K": 0.257, "300 K": 0.261, "400 K": 0.265, "500 K": 0.267, "600 K": 0.268}, "vibrational_entropy_at_300_k_j_per_k_and_mole_of_atoms": 45.9, "zero_point_energy_mev_per_atom": 22.0}, "vibrations": {"method": "Our sums over the same harmonic r²SCAN+rVV10 modes and Allen–Feldman diffusivities of our DFT code, with the cells pooled. A participation ratio is 1 where all atoms share a mode's energy equally.", "known_error": "They weren't checked against measurements. In four cells of various glasses, VASP's wavenumbers agreed within about 5 cm⁻¹ (root mean square). So small a cell describes the lowest band poorly, and overstates a localised mode's participation ratio.", "columns": ["per cent of the modes", "their mean diffusivity in mm²/s", "per cent of the conductivity at 300 K", "their mean participation ratio at Γ", "per cent of the infrared intensity at Γ, by the Born charges of cells 2, 4, 5 and 6"], "by_wavenumber_per_cm": {"0 to 20": [3.6, 0.411, 13.9, 0.43, 0.8], "20 to 40": [11.7, 0.249, 27.8, 0.49, 3.3], "40 to 60": [13.5, 0.177, 22.5, 0.47, 6.2], "60 to 80": [12.2, 0.13, 15.0, 0.44, 9.1], "80 to 100": [11.1, 0.094, 9.7, 0.39, 8.4], "100 to 120": [9.0, 0.066, 5.5, 0.29, 12.0], "120 to 140": [4.8, 0.031, 1.4, 0.15, 8.8], "140 to 160": [2.6, 0.011, 0.3, 0.06, 4.9], "160 to 180": [4.2, 0.018, 0.7, 0.08, 9.3], "180 to 200": [5.0, 0.019, 0.9, 0.09, 10.3], "200 to 220": [6.5, 0.018, 1.0, 0.1, 9.0], "220 to 240": [6.7, 0.013, 0.7, 0.09, 9.3], "240 to 260": [5.4, 0.01, 0.5, 0.08, 5.7], "260 to 280": [3.4, 0.006, 0.2, 0.06, 3.0], "280 to 300": [0.2, 0.001, 0.0, 0.03, 0.0]}}, "dielectric_response": {"method": "Perturbation theory in r²SCAN+rVV10 by our DFT code, on one shifted k-point, with the ions' part from the harmonic modes at Γ. One soft mode can dominate that part in a cell, so these are medians over cells 2, 4, 5 and 6.", "known_error": "These weren't checked against measurements, and defect levels in a quenched cell's gap can inflate them. In 99 chalcogenide cells the electronic constant was a median 6% above that of a method in VASP, and the static one 9%. In cells 2, 4, 5 and 6, the program warned that the k-points may be too few for this response.", "electronic_dielectric_constant": 11.7, "static_dielectric_constant": 22.6, "mean_born_charges_e": {"As": 1.79, "Se": -0.85, "Te": 1.13}}, "run_times": ["r²SCAN+rVV10 relaxation, perturbation theory and Allen–Feldman sums in our DFT code, 2 runs (96 to 98 atoms): 995 to 1,175 s each on 16 vCPUs (AMD EPYC).", "r²SCAN+rVV10 relaxation, perturbation theory with a field and Allen–Feldman sums in our DFT code, 4 runs (98 to 102 atoms): 1,213 to 3,126 s each on 16 vCPUs (AMD EPYC)."]}